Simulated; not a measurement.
{"formula": "Cu3Ag", "space_group": "Pm-3m", "property": "thermal expansion", "method": {"name": "the quasi-harmonic approximation to first order (Grüneisen's relation), by finite displacements in r²SCAN", "program": "The DFT code for the forces and stresses, with our own scripts for the phonons and their sums", "known_error": "In our test of r²SCAN on 24 metals, mostly elements, the mean coefficient near 300 K was typically 10% from the measured one, and nine in ten were within 27%."}, "notes": ["The phonons are frozen waves at 2 special wavevectors, in supercells of up to 16 atoms, with the crystal pulled and pushed by up to 0.8%.", "The modes and the stiffness are kept as at 0 K, so above 300 K a real crystal's coefficient usually rises further than these do.", "The full quasi-harmonic approximation, which lets the crystal soften as it swells, is no surer than the first order. Here the full approximation takes each frequency as a straight line in the strain. In our test on seven cubic crystals, a fifth to a third of its rise over the first-order value came from that simplification.", "In our test, a finer set of wavevectors typically moved the Grüneisen parameter of a group of modes by under 0.1, but by up to 0.4, and its mean frequency by up to 6%.", "The listed modes are at the volume of 0 K, and their Grüneisen parameters are for pressure from all sides. A single mode's is less sure than a group's, above all at a low frequency.", "Left out are defects, melting and other changes of phase, and any anharmonicity beyond the modes' shift with strain.", "In our test the first-order coefficient in plain r²SCAN was 15% too low for Ti, and 11% for Cu.", "A mean coefficient is over the directions, and at one temperature unless a range is named. The bulk moduli are Reuss's bound. Those at 0 and 300 K are the static lattice's at those temperatures' volumes, so they have only the softening that comes from swelling. The modes are grouped by frequency, and their Grüneisen parameters are weighted by heat capacity. Those, the thermal pressures and any compliances are at the volume of 0 K with zero-point motion, and the mean coefficient is the thermal pressure over three times the modulus there.", "Wavevectors q are in the reciprocal axes of the conventional cell."], "caution": "Some of these results are doubtful; see the notes after them.", "structure": {"cell": {"a": 3.727}, "sites": [["Cu", "3c", 0, 0.5, 0.5], ["Ag", "1a", 0, 0, 0]], "relaxed_in": "r²SCAN", "starting_structure": "an ordered model of a disordered alloy, made by putting other elements into a structure from the Materials Project or the Crystallography Open Database and relaxing it with the learned potential PET-OMat"}, "values": {"mean_linear_expansion_at_300_K_1e-6_per_K": 16.9, "mean_linear_expansion_by_temperature_1e-6_per_K": {"100 K": 12.2, "200 K": 16.0, "300 K": 16.9, "400 K": 17.3, "500 K": 17.5, "700 K": 17.6, "1000 K": 17.7, "1300 K": null}, "mean_linear_expansion_from_300_to_1000_K_1e-6_per_K": 17.5, "fully_quasi_harmonic_expansion_at_300_K_1e-6_per_K": 19.1, "mean_gruneisen_parameter_at_300_K": 2.3, "mean_frequency_by_third_of_the_modes_cm-1": {"lowest": 90, "middle": 146, "highest": 200}, "gruneisen_parameter_by_third_of_the_modes": {"lowest": 2.1, "middle": 2.4, "highest": 2.4}, "part_of_mean_expansion_by_third_of_the_modes_1e-6_per_K": {"lowest": 5.4, "middle": 5.9, "highest": 5.6}, "thermal_pressure_at_300_K_MPa_per_K": 7.1, "zero_point_swelling_percent_of_volume": 0.56, "volume_at_300_K_Å3_per_atom": 13.15, "density_at_300_K_g_per_cm3": 9.42, "static_bulk_modulus_GPa": 142, "bulk_modulus_at_0_K_GPa": 139, "bulk_modulus_at_300_K_GPa": 132, "heat_capacity_at_constant_pressure_at_300_K_J_per_K_mol_atoms": 24.9, "specific_heat_at_300_K_J_per_g_K": 0.334, "electrons_part_of_heat_capacity_J_per_K_mol_atoms": 0.2, "calculated_wavevectors": [{"at": "q = (1/4, 1/4, 0)", "percent_of_zone": 50.0, "modes_as_cm-1_and_gruneisen_parameter": [[50, 1.6], [83, 2.2], [108, 2.4], [125, 2.6], [125, 2.7], [128, 2.3], [160, 2.0], [168, 2.3], [175, 2.46], [201, 2.43], [204, 2.44], [215, 2.32]]}, {"at": "q = (1/2, 1/4, 1/4)", "percent_of_zone": 50.0, "modes_as_cm-1_and_gruneisen_parameter": [[85, 2.1], [86, 2.2], [96, 2.4], [101, 2.2], [110, 2.1], [152, 2.0], [159, 2.2], [160, 3.1], [163, 2.2], [204, 2.41], [214, 2.4], [221, 2.41]]}]}, "ground_state": {"method": "r²SCAN", "program": "dft", "energy_above_hull_meV_per_atom": 101, "magnetic_order": "none"}, "notes_on_the_results": {"notes": ["The wavevectors were chosen by the learned potentials PET-OMAD and PET-MAD, which give 16.2 and 18.8 × 10⁻⁶/K for the mean coefficient, on structures that the potentials relaxed and DFT didn't. In our tests such a set typically missed a denser one's mean coefficient by 1%, and one time in ten by 4%.", "By 1300 K its mean length has changed by over 1.7%, beyond which this first-order theory isn't trusted. At face value, and if the crystal stays solid, its mean coefficient is 17.8 × 10⁻⁶/K at 1300 K, which isn't counted as a result.", "No mode at these wavevectors has a negative Grüneisen parameter.", "In DFT the crystal has no imaginary mode at the wavevectors that were calculated for these numbers, near the volume that zero-point motion gives it. The electrons are smeared by 0.25 eV, which can hide an instability that comes from states near the Fermi level. The crystal is stable throughout the zone in the learned potentials PET-OMAD, PET-MAD and PET-OMat, on structures that the potentials relaxed and DFT didn't.", "A separate calculation of its harmonic spectrum, by frozen waves, found no imaginary mode at its own wavevectors.", "The remaining notes are on the crystal's structure and ground state.", "Another structure of this formula, one from OQMD in space group P4/nmm, lies 43 meV per atom below the crystal."]}, "run_times": {"this_property": ["The learned potential PET-OMAD, relaxation, and quasi-harmonic phonons in supercells (4-atom unit cell): 32 s on 4 vCPUs (Intel Xeon).", "The learned potential PET-MAD, relaxation, and quasi-harmonic phonons in supercells (4-atom unit cell): 56 s on 4 vCPUs (Intel Xeon).", "The learned potential PET-OMat, relaxation, and quasi-harmonic phonons in supercells (4-atom unit cell): 22 s on 4 vCPUs (Intel Xeon).", "r²SCAN single point, 6 runs (4 atoms, 2,916 k-points): 9 to 13 s each on 4 vCPUs (AMD EPYC), summing to 65 s.", "r²SCAN single point, 8 runs (16 atoms, 140 k-points): 21 to 29 s each on 16 vCPUs (AMD EPYC), summing to 3.2 min.", "Together these used 63 vCPU-minutes."]}}